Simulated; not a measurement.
{"formula": "Sr2PdScO6", "space_group": "P2_1/c", "property": "dielectric response", "method": {"name": "PBEsol+U (U = 3.5 eV on Pd) perturbation theory, at 0 K", "program": "dft", "known_error": "In our tests of PBEsol on magnetic insulators, nearly all with a U, the electronic permittivity was typically 17% above the measured one (17 crystals, whose mean errors ran from 5 to 40%), and the static one typically 15% off, mostly too high, and at worst by about 43% (19, many measured at room temperature), but no tested crystal had a moment on a 4d or 5d metal."}, "notes": ["HSE06, or a U, can also open a gap in a crystal that is really a metal, and an insulator's response then doesn't apply to it.", "The remaining notes are on the crystal's structure and ground state.", "Without a U, r²SCAN can turn an insulating oxide or halide with moments into a metal.", "r²SCAN can give a metal moments that are too large, or that the real one lacks, and can choose the wrong order."], "caution": "Some of these results are doubtful; see the notes after them.", "values": {"static_permittivity": null, "electronic_permittivity": null, "ionic_permittivity": null, "refractive_index": null, "principal_refractive_indices": null, "birefringence": null, "reflectance_below_the_gap": null, "electronic_polarisability_Å3_per_formula_unit": null, "static_permittivity_tensor": null, "electronic_permittivity_tensor": null, "born_charges_e": null, "infrared_active_frequencies_cm-1": null, "permittivity_that_each_adds": null, "other_optical_frequencies_cm-1": null, "highest_polar_longitudinal_frequency_cm-1": null}, "structure": {"cell": {"a": 5.65, "b": 5.626, "c": 9.758, "beta": 125.28}, "sites": [["Sr", "4e", 0.2469, 0.0176, 0.7497], ["Pd", "2a", 0, 0, 0], ["Sc", "2d", 0.5, 0, 0.5], ["O", "4e", 0.1932, 0.2314, 0.4741], ["O", "4e", 0.2412, 0.7203, 0.4738], ["O", "4e", 0.294, 0.0049, 0.2439]], "relaxed_in": "r²SCAN", "starting_structure": "a calculated one from the Alexandria database"}, "ground_state": {"method": "r²SCAN", "program": "dft", "energy_above_hull_meV_per_atom": 7, "magnetic_order": "ferromagnetic"}, "notes_on_the_results": {"notes": ["No permittivity is given. In r²SCAN the gap is under 0.3 eV, so the crystal was relaxed again in PBEsol+U, with a U of 3.5 eV on Pd. These results are for that crystal, and the structure that is given is the one from which it began. The new cell is 1.2% smaller. In PBEsol+U the crystal has no gap, so it screens a steady field completely.", "The crystal has no gap in r²SCAN, and a separate run found one of 0.44 eV in HSE06."]}, "run_times": {"this_property": ["PBEsol+U single point (20 atoms, 36 k-points, spin-polarised): 27 s on 4 vCPUs (Intel Xeon).", "PBEsol+U single point (20 atoms, 350 k-points, spin-polarised): 22 s on 16 vCPUs (AMD EPYC).", "PBEsol+U relaxation (20 atoms, 150 k-points, spin-polarised, 5 steps): 20 s on 16 vCPUs (AMD EPYC).", "PBEsol+U single point with band energies, 3 runs (20 atoms, 350 k-points, spin-polarised): from 20 s (bands at 15 k-points) to 33 s (bands at 266 k-points) on 16 vCPUs (AMD EPYC), summing to 78 s.", "Together these used 34 vCPU-minutes."]}}